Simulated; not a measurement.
{"formula": "KCr3S5", "space_group": "C2/m", "property": "Bader charges", "method": {"name": "r²SCAN, with Bader's analysis of the density", "program": "our DFT code", "known_error": "In our tests on over 100 crystals, our DFT code's and VASP's mean charges of an element differed by 0.01 e in the median, and by about 0.3 e at most, in perchlorates, where our DFT code's match a calculation with all the electrons."}, "notes": ["Sites are numbered by element in the order of the structure's list, and are given only where an element's atoms differ by 0.05 e or more.", "A Bader charge is not an oxidation state: in a salt it's usually smaller, and in an alloy it also counts how the atoms share the space.", "Our own script averages the atoms' charges, and gives any maximum of the density on a bond between two like atoms of a non-metal or metalloid to those atoms.", "The remaining notes are on the crystal's structure and ground state.", "r²SCAN can choose the wrong magnetic order, or give one to a crystal that really has none."], "caution": "The crystal's structure or ground state is in some doubt; see the notes after the results.", "values": {"mean_charges_e": {"K": 0.83, "Cr": 1.4, "S": -1.01}, "charges_of_unlike_sites_e": {"S1": -1.03, "S2": -1.04, "S3": -0.94, "S4": -1.01, "S5": -1.02}, "mean_basin_volumes_Å3": {"K": 21.3, "Cr": 9.6, "S": 24.5}}, "structure": {"cell": {"a": 19.297, "b": 3.523, "c": 12.169, "beta": 123.39}, "sites": [["K", "4i", 0.2463, 0, 0.327], ["Cr", "2a", 0, 0, 0], ["Cr", "2c", 0, 0, 0.5], ["Cr", "4i", 0.3368, 0, 0.1119], ["Cr", "4i", 0.4827, 0, 0.7273], ["S", "4i", 0.0737, 0, 0.8909], ["S", "4i", 0.0959, 0, 0.4234], ["S", "4i", 0.2433, 0, 0.8827], ["S", "4i", 0.4176, 0, 0.8455], ["S", "4i", 0.4251, 0, 0.3494]], "relaxed_in": "r²SCAN", "starting_structure": "a calculated one from the Materials Project"}, "ground_state": {"method": "r²SCAN", "program": "our DFT code", "energy_above_hull_meV_per_atom": 0, "magnetic_order": "antiferromagnetic"}, "notes_on_the_results": {"notes": ["The remaining notes are on the crystal's structure and ground state.", "In its magnetic order, a distortion shifts atoms by up to 0.04 Å, which is averaged out in the structure that is given.", "Without a U, the gap in r²SCAN of a compound with moments on an open d shell can be several times too narrow."]}, "run_times": {"this_property": ["Our DFT code, r²SCAN single point with Bader charges (36 atoms, 90 k-points, spin-polarised): 2.7 min on 16 vCPUs (AMD EPYC)."]}}